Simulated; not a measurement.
{"formula": "Na2SrVO(PO4)2", "space_group": "Pnma", "property": "refractive index and optical absorption", "method": {"name": "r²SCAN+U by independent particles, moved to HSE06's gap, without excitons, local fields, phonons or spin–orbit coupling", "program": "dft", "known_error": "We have no test on magnets, and in our tests on 54 other crystals with direct gaps over 1.2 eV, it missed the refractive index measured below the gap by 3% on average."}, "notes": ["In a magnet one shift for all transitions is crude, and those within an ion's own shell, which colour many such crystals, are missing.", "The onsets share the error of HSE06's gap. In our tests on seven magnetic oxides of Ti or V, HSE06's gap was 0.9 to 2.2 eV wider than the measured one.", "Coordinates of k are in the reciprocal axes of the conventional cell.", "The remaining notes are on the crystal's structure and ground state.", "r²SCAN+U can choose the wrong magnetic order, or give one to a crystal that really has none.", "A U can give moments to a compound with one d electron that really has none, as it does the metal SrVO₃, and VO₂, whose ions really pair."], "caution": "The crystal's structure or ground state is in some doubt; see the notes after the results.", "structure": {"cell": {"a": 10.631, "b": 6.619, "c": 10.264}, "sites": [["Na", "8d", 0.2169, 0, 0.1358], ["Sr", "4c", 0.0571, 0.25, 0.4026], ["V", "4c", 0.0281, 0.25, 0.8109], ["P", "4c", 0.315, 0.25, 0.9165], ["P", "4c", 0.413, 0.25, 0.3688], ["O", "4c", 0.1033, 0.25, 0.6742], ["O", "4c", 0.1703, 0.25, 0.9324], ["O", "4c", 0.2844, 0.25, 0.3007], ["O", "4c", 0.3521, 0.25, 0.7713], ["O", "4c", 0.4014, 0.25, 0.5176], ["O", "8d", 0.0076, 0.564, 0.8203], ["O", "8d", 0.1319, 0.5657, 0.4867]], "relaxed_in": "r²SCAN+U (U = 1 eV on V)", "starting_structure": "a calculated one from the Materials Project"}, "values": {"refractive_index_at_long_wavelengths": 1.7, "electronic_permittivity": 2.88, "refractive_index_at_589_nm": 1.72, "refractive_index_at_589_nm_by_polarisation": {"along a": 1.7, "along b": 1.68, "along c": 1.77}, "birefringence_at_long_wavelengths": 0.084, "birefringence_at_589_nm": 0.09, "abbe_number": 48, "onset_of_direct_absorption_at_1_per_μm_eV": 4.17, "onset_above_band_gap_eV": 0.13, "onset_of_direct_absorption_at_10_per_μm_eV": 6.2, "direct_absorption_at_589_nm_per_μm": 0, "efficiency_of_an_ideal_solar_cell_0.5_μm_thick_by_direct_absorption_percent": 0.0}, "ground_state": {"method": "r²SCAN+U", "program": "dft", "energy_above_hull_meV_per_atom": 0, "magnetic_order": "ferromagnetic", "kind_of_order_is_decided_in_this_method": false}, "notes_on_the_results": {"notes": ["Every transition is moved up by 1.70 eV, which makes the least direct gap 4.10 eV, as in HSE06. The band gap in HSE06 is 4.04 eV, and without phonons nothing is absorbed between the two.", "The transition across r²SCAN+U's least direct gap, at the zone-boundary point k = (0, 0.5, 0.5), is forbidden or nearly so: its Kane energy 2|p|²/m is under 0.01 eV. The first transition at that point whose mean Kane energy is 1 eV or more lies 2.18 eV higher.", "Some polarisation reaches 1 per μm at 4.15 eV, and each has done so by 5.15 eV. But they don't all reach it at once until 5.34 eV. By axis, it is first reached at 4.19 eV along a, 5.15 eV along b and 4.15 eV along c.", "Up to 11 eV, the mean ε₂, smoothed by 0.1 eV, has peaks of 1.7 at 6.9 eV, 2.1 at 8.2 eV, 1.8 at 8.8 eV and 1.8 at 10.4 eV.", "The remaining notes are on the crystal's structure and ground state.", "The magnetic order is undecided, since the lowest states are too close to rank with confidence."]}, "run_times": {"this_property": ["HSE06 single point with band energies (60 atoms, 12 k-points, bands at 6 k-points, spin-polarised): 89 s on 32 vCPUs (AMD EPYC).", "r²SCAN+U single point with independent-particle optics (60 atoms, 54 k-points, 414 bands, k·p interpolation between the k-points, spin-polarised): 3.9 min on 16 vCPUs (AMD EPYC).", "r²SCAN+U single point with independent-particle optics (60 atoms, 54 k-points, 1 k-point for the optics, 121 empty bands, spin-polarised): 2.6 min on 16 vCPUs (AMD EPYC).", "Together these used 2.5 vCPU-hours."]}}